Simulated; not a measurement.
{"formula": "La3MoO6", "space_group": "R-3", "property": "surface energy and band edges", "of": {"face": "(1 0 -1 1)", "terminations": ["LaO, with O at 0.09 Å beneath it as cut", "O, with La at 0.38 Å beneath it as cut"]}, "method": {"name": "r²SCAN+U (U = 2.7 eV on Mo) on a slab", "program": "dft"}, "notes": ["The cut breaks 12.5 La–O (2.37 to 2.47 Å) and 2.1 Mo–O (2.20 Å) bonds per nm², for the two new faces together.", "The slab's two sides differ, so its energy and stress are their means, and any pair of numbers is in the order of the terminations.", "With a U, the d or f electrons at a face may have several states, and no other was sought.", "The slab is bare and stoichiometric. A learned potential (PET-OMat) chose its cut.", "The remaining notes are on the crystal's structure and ground state.", "The gap in r²SCAN+U may be too narrow, but a U on Mo or W can also open a gap in a crystal that is really a metal.", "r²SCAN+U can choose the wrong magnetic order, or give one to a crystal that really has none."], "caution": "Some of these results are doubtful; see the notes after them.", "values": {"mean_surface_energy_J_per_m2": null, "ionisation_energy_eV": null, "electron_affinity_eV": null}, "structure": {"cell": {"a": 10.1, "c": 11.221}, "sites": [["La", "18f", 0.0417, 0.2668, 0.2], ["Mo", "3a", 0, 0, 0], ["Mo", "3b", 0, 0, 0.5], ["O", "18f", 0.0279, 0.1851, 0.888], ["O", "18f", 0.0325, 0.2049, 0.405]], "relaxed_in": "r²SCAN+U (U = 2.7 eV on Mo)", "starting_structure": "a calculated one from the Alexandria database", "slab": {"atoms": 120, "thickness_A": 20.7, "surface_cell": {"a": 9.48, "b": 10.1, "gamma": 90.0}}}, "ground_state": {"method": "r²SCAN+U", "program": "dft", "energy_above_hull_meV_per_atom": 45, "magnetic_order": "antiferromagnetic", "kind_of_order_is_decided_in_this_method": false}, "notes_on_the_results": {"notes": ["As cut, the slab has an electric field inside, from a polar cut or from charge that passes between its sides, and it wasn't relaxed. Another termination of this face needn't have one. Such a field tilts a slab's levels, and makes its energy depend on its thickness. So its figures are unreliable, and none is given as a value.", "The remaining notes are on the crystal's structure and ground state.", "The magnetic order is undecided, since the lowest states are too close to rank with confidence."], "on_the_method": {"known_error": "None applies, since it gives no value."}}, "run_times": {"this_property": ["The learned potential PET-OMat, first guess at the structure, which DFT may not use (40 atoms): 13 s on 4 vCPUs (AMD EPYC).", "The learned potential PET-OMat, screening and relaxations of candidate slabs, 4 runs: from 78 s (at most 96 atoms, 1 face) to 11 min (at most 200 atoms, 9 faces) on 16 vCPUs (AMD EPYC), summing to 19 min.", "r²SCAN+U relaxation in a fixed cell, 4 runs (spin-polarised, cell with vacuum): from 2.7 min (80 atoms, 4 k-points, 8 steps) to 9.1 min (80 atoms, 6 k-points, 6 steps) on 16 vCPUs (AMD EPYC), summing to 27 min.", "r²SCAN+U relaxation in a fixed cell, 2 runs (spin-polarised, cell with vacuum): 7.5 min (200 atoms, 3 k-points, 6 steps) and 12 min (120 atoms, 12 k-points, 8 steps) on 32 vCPUs (AMD EPYC).", "r²SCAN+U single point, 15 runs (spin-polarised): from 25 s (40 atoms, 24 k-points) to 12 min (120 atoms, 15 k-points, cell with vacuum) on 16 vCPUs, summing to 66 min.", "r²SCAN+U single point (40 atoms, 18 k-points, spin-polarised): 25 s on 4 vCPUs (Intel Xeon 6975P-C).", "r²SCAN+U single point, 2 runs (120 atoms, 36 k-points, spin-polarised, cell with vacuum): 11 to 17 min each on 32 vCPUs.", "r²SCAN+U single point (40 atoms, 60 k-points, spin-polarised): 4 s on one H100 GPU.", "r²SCAN+U single point with band energies, 4 runs (spin-polarised): from 16 s (40 atoms, 12 k-points, bands at 1 k-point) to 21 min (120 atoms, 15 k-points, bands at 17 k-points, cell with vacuum) on 16 vCPUs (AMD EPYC), summing to 50 min.", "HSE06 single point with band energies (40 atoms, 12 k-points, bands at 4 k-points, spin-polarised): 77 s on 32 vCPUs (AMD EPYC).", "PBEsol+U single point (40 atoms, 6 k-points, spin-polarised): 12 s on 4 vCPUs (Intel Xeon 6975P-C).", "HSE06 single point, 3 runs (spin-polarised): from 11 min (40 atoms, 12 k-points) to 2.7 h (80 atoms, 6 k-points, cell with vacuum) on 32 vCPUs, summing to 5.0 h.", "HSE06 single point, with its SCF unconverged, 2 runs (80 atoms, 4 k-points, spin-polarised, cell with vacuum): 36 min to 1.9 h each on 32 vCPUs (AMD EPYC).", "Together these used 309 vCPU-hours and 4 s of an H100.", "These runs were for 5 cuts of its faces together."]}}